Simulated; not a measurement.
{"material": "amorphous SiO₂/largely crystalline HfO₂ with an oxide layer of 75% Ge and 25% Be", "family": "dipole layers between amorphous silica and largely crystalline hafnia", "design": {"dopant": "Ge", "codopant": "Be", "share": 25}, "added_cations_1e14_per_cm2": {"Be": 1.81, "Ge": 5.44}, "method": "Learned potentials made this structure. NEP89 quenched the two films, and PET-MAD relaxed them, and then, with every mass set to 25 u, melted the middle of the stack at 5000 K, held it at 3200 K for 4.5 ps, cooled it to 1400 K in 9 ps and then to 100 K, and relaxed it. r²SCAN at 500 eV (PAW, Γ point, dipole correction) then relaxed it for up to 12 steps, towards 0.12 eV/Å. Atoms tagged 0 stayed where the potentials put them, and those tagged 2 moved as one body. The undoped stacks' and crystalline oxides' values were calculated beforehand in the DFT code, with the same PAW files. A threshold shift is the vacuum step of a blank, which is the same stack with a layer of HfO₂, less this stack's.", "check_against_measurements": "This method missed its check: for six elements, differences between mean shifts were 0.32 V off, where 0.25 was allowed and predicting no change gives 0.44. That supports a large change's direction, and not its size. The other quantities are unchecked. No measured shift was compared for Be. No measured shift was compared for Ge.", "limits": "There is no silicon channel, gate metal or fixed charge, and the layer was put at the interface by hand. The potentials have no explicit long-range electrostatics. PET-MAD's energies favour large dipoles more than r²SCAN's do, so it probably exaggerates differences between layers. The slab's free faces can set its gap. The melt's height is fixed by an assumed volume for each oxide, which the added thickness mostly repeats.", "note": "This is one small glass. Its step scatters from glass to glass by 0.6 to 1.2 V, depending on the layer, so only the mean of many is a prediction. A state's shares are as the DFT code divides it among the atoms, and another division would give other shares.", "zero_of_the_shifts": "The blank only adds HfO₂ to HfO₂, which should shift nothing, yet its vacuum step lies 0.26 ± 0.05 V from that of the stack with no layer, for an unknown cause. So the zero of these shifts is unsure by about that much, and those from the blank were mostly more negative than the measured ones. This layer's mean shift is negative from the blank and positive from the stack with no layer, so the calculation doesn't show which way it moves a threshold.", "threshold_shift_of_all_cells_V": {"mean": -0.013, "standard_error": 0.083, "cells": 125, "mean_from_the_stack_with_no_layer": 0.26}, "r2SCAN": {"vacuum_step_hafnia_less_silica_eV": -0.901, "slab_gap_eV": 3.987, "highest_filled_state_shares": {"Si": 0.0, "O": 0.95, "Hf": 0.05, "Ge": 0.0, "Be": 0.0}, "lowest_empty_state_shares": {"Si": 0.02, "O": 0.58, "Hf": 0.15, "Ge": 0.22, "Be": 0.03}, "threshold_shift_V": -0.34, "largest_force_left_eV_per_angstrom": 0.069, "dopants": {"Be": {"effective_coordination_number": 2.91, "oxygen_bond_angstrom": 1.559, "share_of_its_oxygens_on_Si": 0.2, "share_of_its_oxygens_on_Hf": 0.6}, "Ge": {"effective_coordination_number": 4.32, "oxygen_bond_angstrom": 1.784, "share_of_its_oxygens_on_Si": 0.29, "share_of_its_oxygens_on_Hf": 0.71}}, "Si_O_Si_bridges": 42, "oxygens_on_one_Si": 12, "O_O_bonds": 0}, "structure_from_the_learned_potentials": {"cell_angstrom": [10.5, 10.5, 29.0], "elements": "Si Si O O O O Si Si O Si Si Si O O Si O O O O O Si Si Si O Si Si O O Si Si O Si O O O O O Si Si O O O O O O O O O O O Si O Si O O O Si O O O Si O O O O O O O O Si Si O O O O O Hf Hf Hf O O O Hf O O O O O Hf O Hf O Hf O O O O Hf O O Hf O Hf Hf Hf O O Hf Hf O Hf O O O O O Hf O O O O O Hf Hf Hf O Hf O Hf O O O O O O Hf O O O O O Hf O Hf O O Ge O Ge O O O Be Ge O O O Ge O Be O Ge O O Ge O", "tags": "1110111010001000001010101001111100010000111001100100101001011110011001011121111112121222212121211222122211121122221211122121211222111122222211211111111111111111111111", "positions_angstrom": [[1.665, 1.827, 11.484], [8.365, 0.765, 9.282], [1.906, 5.701, 9.702], [2.651, 1.291, 7.327], [5.936, 6.421, 15.069], [9.36, 6.242, 10.889], [6.552, 0.17, 12.819], [8.625, 1.405, 6.218], [5.437, 9.674, 12.24], [2.862, 2.906, 7.258], [1.826, 6.92, 8.611], [10.411, 3.842, 6.168], [3.747, 4.532, 16.66], [6.499, 3.457, 7.491], [7.624, 4.631, 7.535], [4.256, 3.054, 6.336], [7.015, 5.874, 6.711], [8.949, 10.359, 5.795], [7.914, 10.217, 12.084], [7.37, 8.236, 5.67], [8.777, 9.266, 11.116], [3.783, 0.12, 7.365], [2.869, 4.42, 10.049], [3.461, 9.398, 6.334], [9.798, 6.901, 12.314], [7.291, 8.768, 8.876], [8.755, 1.414, 7.861], [5.004, 4.194, 12.851], [9.113, 2.433, 11.556], [8.151, 5.187, 10.657], [8.735, 9.246, 16.084], [5.766, 2.975, 13.573], [2.096, 7.242, 5.464], [6.136, 8.044, 7.986], [7.091, 1.838, 5.732], [2.517, 1.812, 15.804], [9.135, 4.276, 7.081], [0.604, 6.722, 5.952], [6.324, 7.329, 6.522], [3.176, 3.6, 8.716], [0.112, 2.064, 11.113], [3.31, 8.512, 10.961], [8.115, 1.909, 10.389], [7.843, 4.937, 9.099], [9.776, 2.42, 5.586], [7.719, 8.239, 10.344], [1.565, 8.459, 9.229], [1.421, 3.504, 6.751], [3.222, 7.095, 7.787], [8.748, 3.985, 11.574], [3.409, 7.758, 6.309], [8.639, 8.682, 7.917], [5.192, 5.428, 11.8], [4.869, 7.239, 5.8], [6.811, 0.099, 14.384], [10.0, 7.893, 5.687], [8.78, 8.806, 6.268], [2.126, 0.434, 10.707], [7.026, 10.352, 9.124], [8.502, 6.766, 13.321], [1.402, 1.429, 14.65], [6.737, 5.547, 11.364], [2.378, 3.239, 11.065], [5.224, 0.85, 7.14], [3.758, 9.966, 8.826], [9.007, 1.909, 13.108], [4.246, 5.088, 10.555], [0.204, 5.249, 5.331], [0.657, 6.54, 7.569], [2.626, 9.535, 9.929], [5.748, 2.313, 6.619], [9.444, 10.246, 9.99], [0.147, 2.386, 15.244], [3.776, 2.034, 18.234], [7.887, 2.462, 23.663], [6.104, 1.152, 17.602], [1.91, 8.74, 15.124], [10.475, 4.108, 19.501], [2.126, 9.025, 18.525], [8.05, 1.883, 16.044], [0.941, 10.411, 14.706], [2.637, 5.967, 23.657], [9.983, 7.361, 19.651], [10.328, 2.465, 23.606], [9.084, 2.611, 19.788], [7.889, 5.961, 23.658], [2.63, 9.466, 23.661], [10.282, 7.718, 21.65], [9.033, 7.714, 23.236], [9.34, 4.346, 14.981], [6.446, 9.462, 22.136], [8.911, 5.578, 19.591], [9.034, 0.711, 23.238], [0.394, 7.819, 17.851], [7.56, 4.208, 21.847], [0.564, 6.287, 13.082], [5.585, 9.07, 16.266], [3.78, 0.713, 23.236], [5.033, 0.712, 21.652], [7.562, 0.71, 21.85], [7.784, 2.374, 18.289], [5.033, 7.711, 21.649], [3.781, 7.715, 23.233], [3.783, 4.214, 23.238], [7.141, 10.353, 16.255], [3.658, 9.869, 19.474], [3.164, 7.403, 18.939], [1.197, 5.967, 22.13], [4.963, 7.817, 19.554], [6.268, 6.241, 19.98], [6.447, 5.961, 22.135], [7.561, 7.713, 21.848], [5.033, 4.212, 21.653], [10.284, 0.713, 21.65], [6.177, 9.49, 19.906], [10.33, 5.966, 23.603], [10.238, 0.844, 19.57], [1.057, 2.431, 20.036], [2.683, 9.454, 16.716], [2.311, 7.717, 21.842], [2.312, 0.716, 21.845], [0.574, 9.374, 19.966], [6.446, 2.459, 22.136], [4.952, 3.1, 16.83], [1.194, 9.466, 22.131], [6.42, 2.257, 19.898], [5.169, 0.705, 19.467], [10.325, 9.466, 23.606], [1.197, 2.465, 22.133], [2.636, 2.466, 23.662], [8.432, 7.772, 18.394], [4.806, 6.812, 12.528], [0.89, 5.921, 19.963], [1.187, 0.607, 18.118], [5.072, 9.462, 23.604], [9.034, 4.21, 23.234], [5.078, 2.462, 23.61], [5.079, 5.966, 23.609], [7.882, 9.462, 23.669], [2.312, 4.215, 21.847], [6.079, 1.736, 12.571], [7.356, 5.918, 18.324], [10.283, 4.211, 21.648], [7.679, 5.684, 14.651], [9.925, 8.487, 11.936], [5.104, 2.536, 14.961], [8.704, 2.674, 14.637], [1.278, 3.459, 17.673], [0.15, 3.938, 16.277], [8.427, 6.374, 16.393], [6.611, 4.063, 17.563], [1.265, 5.19, 15.626], [0.573, 6.206, 14.589], [9.47, 7.837, 16.715], [1.846, 1.779, 13.124], [0.221, 7.55, 15.322], [8.692, 0.558, 18.338], [5.004, 7.436, 16.144], [3.248, 8.829, 13.738], [2.796, 5.546, 16.116], [9.418, 3.956, 17.595], [2.168, 1.92, 17.552], [3.292, 7.011, 15.825], [7.198, 3.696, 14.063], [4.237, 8.447, 12.398], [5.612, 6.952, 17.744]]}, "structure_after_r2SCAN": {"cell_angstrom": [10.5, 10.5, 29.0], "elements": "Si Si O O O O Si Si O Si Si Si O O Si O O O O O Si Si Si O Si Si O O Si Si O Si O O O O O Si Si O O O O O O O O O O O Si O Si O O O Si O O O Si O O O O O O O O Si Si O O O O O Hf Hf Hf O O O Hf O O O O O Hf O Hf O Hf O O O O Hf O O Hf O Hf Hf Hf O O Hf Hf O Hf O O O O O Hf O O O O O Hf Hf Hf O Hf O Hf O O O O O O Hf O O O O O Hf O Hf O O Ge O Ge O O O Be Ge O O O Ge O Be O Ge O O Ge O", "tags": "1110111010001000001010101001111100010000111001100100101001011110011001011121111112121222212121211222122211121122221211122121211222111122222211211111111111111111111111", "positions_angstrom": [[1.683, 1.8, 11.474], [8.378, 0.747, 9.28], [1.924, 5.699, 9.701], [2.651, 1.291, 7.327], [5.954, 6.22, 15.054], [9.385, 6.207, 10.877], [6.559, 0.111, 12.782], [8.625, 1.405, 6.218], [5.45, 9.625, 12.178], [2.862, 2.906, 7.258], [1.826, 6.92, 8.611], [10.411, 3.842, 6.168], [3.76, 4.378, 16.648], [6.499, 3.457, 7.491], [7.624, 4.631, 7.535], [4.256, 3.054, 6.336], [7.015, 5.874, 6.711], [8.949, 10.359, 5.795], [7.934, 10.178, 12.06], [7.37, 8.236, 5.67], [8.798, 9.227, 11.105], [3.783, 0.12, 7.365], [2.876, 4.409, 10.058], [3.461, 9.398, 6.334], [9.831, 6.852, 12.308], [7.291, 8.768, 8.876], [8.755, 1.414, 7.861], [5.041, 4.139, 12.857], [9.145, 2.404, 11.542], [8.171, 5.158, 10.656], [8.72, 9.066, 16.047], [5.783, 2.896, 13.566], [2.096, 7.242, 5.464], [6.136, 8.044, 7.986], [7.091, 1.838, 5.732], [2.529, 1.628, 15.781], [9.135, 4.276, 7.081], [0.604, 6.722, 5.952], [6.324, 7.329, 6.522], [3.176, 3.6, 8.716], [0.139, 2.048, 11.078], [3.318, 8.478, 10.941], [8.138, 1.894, 10.38], [7.843, 4.937, 9.099], [9.776, 2.42, 5.586], [7.732, 8.213, 10.328], [1.561, 8.454, 9.223], [1.421, 3.504, 6.751], [3.222, 7.095, 7.787], [8.78, 3.957, 11.569], [3.409, 7.758, 6.309], [8.639, 8.682, 7.917], [5.215, 5.376, 11.81], [4.869, 7.239, 5.8], [6.822, 0.008, 14.342], [10.0, 7.893, 5.687], [8.78, 8.806, 6.268], [2.144, 0.412, 10.7], [7.026, 10.352, 9.124], [8.554, 6.68, 13.327], [1.415, 1.286, 14.616], [6.762, 5.5, 11.379], [2.389, 3.225, 11.074], [5.224, 0.85, 7.14], [3.758, 9.966, 8.826], [9.041, 1.836, 13.071], [4.264, 5.045, 10.567], [0.204, 5.249, 5.331], [0.657, 6.54, 7.569], [2.634, 9.517, 9.925], [5.748, 2.313, 6.619], [9.456, 10.217, 9.976], [0.155, 2.222, 15.229], [3.777, 1.853, 18.209], [7.856, 2.27, 23.642], [6.119, 0.966, 17.579], [1.91, 8.586, 15.061], [10.473, 3.92, 19.468], [2.11, 8.824, 18.494], [8.066, 1.734, 16.013], [0.96, 10.264, 14.627], [2.606, 5.774, 23.635], [9.952, 7.166, 19.635], [10.298, 2.272, 23.584], [9.085, 2.421, 19.762], [7.858, 5.768, 23.636], [2.6, 9.273, 23.639], [10.252, 7.525, 21.628], [9.003, 7.522, 23.214], [9.38, 4.212, 14.954], [6.416, 9.269, 22.114], [8.886, 5.386, 19.546], [9.004, 0.519, 23.216], [0.372, 7.637, 17.849], [7.529, 4.016, 21.825], [0.616, 6.237, 13.054], [5.605, 8.904, 16.15], [3.75, 0.521, 23.214], [5.002, 0.52, 21.63], [7.531, 0.517, 21.828], [7.792, 2.201, 18.27], [5.002, 7.519, 21.627], [3.75, 7.522, 23.211], [3.752, 4.022, 23.216], [7.146, 10.206, 16.206], [3.684, 9.645, 19.398], [3.125, 7.196, 18.908], [1.166, 5.774, 22.108], [4.915, 7.645, 19.535], [6.232, 6.065, 19.951], [6.416, 5.768, 22.113], [7.53, 7.521, 21.826], [5.002, 4.02, 21.631], [10.253, 0.521, 21.628], [6.178, 9.306, 19.891], [10.299, 5.774, 23.581], [10.237, 0.653, 19.544], [1.046, 2.241, 20.01], [2.639, 9.253, 16.679], [2.28, 7.525, 21.82], [2.281, 0.524, 21.823], [0.581, 9.182, 19.951], [6.415, 2.267, 22.114], [4.952, 2.946, 16.822], [1.164, 9.274, 22.109], [6.414, 2.064, 19.879], [5.18, 0.511, 19.44], [10.294, 9.274, 23.584], [1.167, 2.273, 22.111], [2.605, 2.273, 23.64], [8.407, 7.604, 18.375], [4.826, 6.769, 12.515], [0.862, 5.734, 19.941], [1.189, 0.429, 18.097], [5.041, 9.269, 23.582], [9.003, 4.018, 23.212], [5.047, 2.269, 23.588], [5.049, 5.773, 23.587], [7.851, 9.27, 23.647], [2.281, 4.023, 21.825], [6.083, 1.673, 12.543], [7.322, 5.765, 18.309], [10.253, 4.019, 21.626], [7.717, 5.554, 14.616], [9.938, 8.44, 11.929], [5.106, 2.431, 14.936], [8.732, 2.543, 14.624], [1.303, 3.285, 17.646], [0.179, 3.783, 16.254], [8.442, 6.198, 16.371], [6.617, 3.893, 17.549], [1.295, 5.025, 15.583], [0.589, 6.056, 14.566], [9.461, 7.666, 16.702], [1.86, 1.704, 13.108], [0.231, 7.384, 15.324], [8.701, 0.385, 18.297], [5.01, 7.27, 16.084], [3.302, 8.766, 13.732], [2.812, 5.382, 16.072], [9.441, 3.779, 17.566], [2.172, 1.739, 17.525], [3.304, 6.84, 15.747], [7.228, 3.568, 14.057], [4.258, 8.4, 12.37], [5.592, 6.831, 17.711]]}, "run_times": ["melt and quench of 2 cells with the learned potential PET-MAD, 64 runs (166 atoms): 2,776 to 7,722 s each on 4 vCPUs (AMD EPYC, Intel Xeon).", "r²SCAN relaxation, 128 runs (166 atoms): 108 to 814 s each on 16 vCPUs (AMD EPYC, Intel Xeon).", "HSE06 single point, 4 runs (166 atoms): 473 to 689 s each on 16 vCPUs (AMD EPYC)."]}